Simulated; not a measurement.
{"property": "XPS core-level shifts at a defect", "host": "β-Si₃N₄", "formula": "Si3N4", "space_group": "P6_3/m", "defect": "Hf on a site of Si", "symbol": "Hf_Si(0)", "charge": 0, "series": ["Core-level shifts of the host's atoms around a guest on a site of Si in β-Si₃N₄"], "method": "Every value is calculated by DFT, and not measured, in the plane-wave PAW program VASP 6.6.1. The cell has 168 sites, on a lattice from r²SCAN in our DFT code, with one mean-value k-point, a cutoff of 410 eV and the PAW files Hf_sv_GW, N and Si_GW. The start is the lowest state of this charge in an earlier search of many sites, shapes and spins, in r²SCAN and HSE06. Its relaxation is in the meta-GGA r²SCAN, as a closed shell. That state's bonds, charges and core levels are used to choose at most three atoms, within 5.5 Å of the defect. On that structure, r²SCAN, the screened hybrid HSE06 and the GGA PBEsol give each one's binding energy as the difference of two total energies (ΔSCF), without and with a whole core hole. Its electron leaves the cell, the valence electrons relax, and the atoms and the other core electrons are held. The hole has no spin, and there is no spin–orbit coupling. Such an energy holds a constant of the PAW file, so only its shift is given, from a reference in the same supercell. Our own code aligns each cell with the perfect one by its far atoms' core levels, and takes out the potential of a charged defect's images, as Kumagai and Oba's point charges (Phys. Rev. B 89, 195205) in the crystal's calculated static permittivity. Bader charges are from critic2, with the smooth valence density summed in the whole density's basins, so they can differ from all-electron ones. The warm-ups start from neutral atoms' density, which in a charged cell draws a harmless warning from VASP's mixer (BRMIX).", "definitions": "A positive shift is to a higher binding energy. It's that between two peaks of one sample, with one Fermi level, in the limit of few defects. A defect that moves the Fermi level also moves all the peaks together, which isn't counted. A charged defect's own potential is counted, with no screening by free carriers or by a nearby defect of the other sign. The initial-state part is from the Kohn–Sham core level in the ground state, and the screening part is the rest, which is negative where the electrons screen the hole better than at the reference. The final state is the one that an SCF with a closed shell reached, and there are no satellites, widths or intensities. Few atoms lie beside a dilute defect, so a shift doesn't show that its peak could be seen. A small v is a vacancy.", "lab_check": "This method missed its lab check, whose mark was a mean miss of 25%. On 36 shifts of a host's atom with one or two known bonds changed, r²SCAN's mean miss was 0.63 eV, or 56% of the measured shifts' mean size (59% in HSE06 and 52% in PBEsol). Of the 34 that were measured at 0.3 eV or more, it gave 33 the right sign and 1 almost no shift, but it gave the smaller shift of Si–H in silicon the wrong sign. All are lines of O, C, Si, Ge or As, so no metal's line was checked, and none was measured at a lone defect in a bulk crystal. They are of the same bond at a surface, at an interface or in a film, where its strain, screening and charge differ. Our shift was too large in 13 of the 14 where our defect was charged (mostly O–H), and too small in 15 of the 22 where it was neutral. On 6 shifts between two forms of a guest, mostly in heavily doped or implanted samples, r²SCAN's mean miss was 2.55 eV (89%), with every sign right. Most of that miss is from two shifts in SiO₂ between forms of opposite charge, which it made about 2.5 times too large.", "known_error": "In our tests in r²SCAN, a cell about twice as large moved 35 shifts at 16 charged defects by a mean 0.02 eV (1.5% of their mean size) and at most 0.08, and 12 shifts at 6 neutral ones by a mean 0.04 eV (6%) and at most 0.15, at a deep defect in silicon. A cutoff of 600 eV with harder PAW files for the light elements moved 20 shifts by a mean 0.01 eV (0.7%). Like atoms' core levels in the perfect cells differ by up to 0.04 eV, and mostly by under 0.01, so a shift of under 0.1 eV means little. Searching 61 defects again, with three times the random moves, found a lower state at 7 of their 183 stable charges (4%).", "notes": ["Hf's own line isn't given, as this defect is the reference for Hf's other forms in this crystal."], "lines": [{"line": "N 1s", "atom": "N5", "which": "the N whose bonds the defect changes most, or one of several such, which is on or near a site of its own, 2.0 Å from the nearest part of the defect", "neighbours_in_r²SCAN": "2 Si at 1.71 Å and 1 Hf at 2.00 Å", "Bader_charge_in_r²SCAN_e": -2.12, "against": "the line of N on the same kind of site in the perfect crystal", "shift_eV": {"r²SCAN": -0.56, "HSE06": -0.55, "PBEsol": -0.53}, "shift_from_the_mean_line_of_all_its_sites_eV": {"r²SCAN": -0.46, "HSE06": -0.45, "PBEsol": -0.43}, "agreement_between_methods": "The three methods agree on the sign. They span 0.03 eV, or 5% of their mean size.", "parts_in_r²SCAN_eV": {"initial_state": -0.35, "screening": -0.21}, "alignment_and_images_included_in_r²SCAN_eV": 0.07, "reference_sites_in_r²SCAN": [{"is_this_atom's": true, "share": 0.75, "neighbours": "3 Si at 1.73 to 1.74 Å", "Bader_charge_e": -2.31, "shift_from_the_mean_eV": 0.1}, {"share": 0.25, "neighbours": "3 Si at 1.73 Å", "Bader_charge_e": -2.31, "shift_from_the_mean_eV": -0.3}]}, {"line": "N 1s", "atom": "N4", "which": "of the N at and around the defect, the one with the largest initial-state shift, which is on or near a site of its own, 2.0 Å from the nearest part of the defect", "neighbours_in_r²SCAN": "2 Si at 1.69 Å and 1 Hf at 1.99 Å", "Bader_charge_in_r²SCAN_e": -2.12, "against": "the line of N on the same kind of site in the perfect crystal", "shift_eV": {"r²SCAN": -0.85, "HSE06": -0.84, "PBEsol": -0.81}, "shift_from_the_mean_line_of_all_its_sites_eV": {"r²SCAN": -0.75, "HSE06": -0.74, "PBEsol": -0.71}, "agreement_between_methods": "The three methods agree on the sign. They span 0.04 eV, or 5% of their mean size.", "parts_in_r²SCAN_eV": {"initial_state": -0.67, "screening": -0.18}, "alignment_and_images_included_in_r²SCAN_eV": 0.07, "reference_sites_in_r²SCAN": [{"is_this_atom's": true, "share": 0.75, "neighbours": "3 Si at 1.73 to 1.74 Å", "Bader_charge_e": -2.31, "shift_from_the_mean_eV": 0.1}, {"share": 0.25, "neighbours": "3 Si at 1.73 Å", "Bader_charge_e": -2.31, "shift_from_the_mean_eV": -0.3}]}, {"line": "N 1s", "atom": "N6", "which": "of the N at and around the defect, the one with the largest positive initial-state shift, which is on or near a site of its own, 2.8 Å from the nearest part of the defect", "neighbours_in_r²SCAN": "3 Si at 1.76 to 1.77 Å and 1 Hf at 2.85 Å", "Bader_charge_in_r²SCAN_e": -2.31, "against": "the line of N on the same kind of site in the perfect crystal", "shift_eV": {"r²SCAN": 0.38, "HSE06": 0.39, "PBEsol": 0.36}, "shift_from_the_mean_line_of_all_its_sites_eV": {"r²SCAN": 0.48, "HSE06": 0.49, "PBEsol": 0.45}, "agreement_between_methods": "The three methods agree on the sign. They span 0.03 eV, or 8% of their mean size.", "parts_in_r²SCAN_eV": {"initial_state": 0.52, "screening": -0.14}, "alignment_and_images_included_in_r²SCAN_eV": 0.07, "reference_sites_in_r²SCAN": [{"is_this_atom's": true, "share": 0.75, "neighbours": "3 Si at 1.73 to 1.74 Å", "Bader_charge_e": -2.31, "shift_from_the_mean_eV": 0.1}, {"share": 0.25, "neighbours": "3 Si at 1.73 Å", "Bader_charge_e": -2.31, "shift_from_the_mean_eV": -0.3}]}], "structure_in_r²SCAN": {"shape": "One Hf lies on a 4-fold site of Si, with 5 N at 1.98 to 2.85 Å.", "largest_force_eV_per_Å": 0.03, "nearest_and_most_shifted_atoms": {"columns": "atom, x, y and z (Å from the defect's middle), Bader charge (e), and initial-state shift (eV; N 1s and Si 2p) from its own site in the perfect crystal, or for one of the defect's own atoms from its reference", "rows": ["Hf1 0.000 0.000 0.000 +2.30 –", "N2 1.483 -1.319 -0.002 -2.12 -0.57", "N3 -0.103 0.994 -1.717 -2.12 -0.67", "N4 -0.103 0.995 1.716 -2.12 -0.67", "N5 -1.603 -1.192 0.001 -2.12 -0.35", "N6 2.577 1.213 -0.001 -2.31 +0.52", "Si7 2.964 -0.511 -0.003 +3.09 -0.05", "Si8 -0.105 -0.084 3.010 +3.09 -0.19", "Si9 -0.106 -0.085 -3.012 +3.09 -0.18", "Si10 -0.302 2.665 -1.524 +3.09 -0.09", "Si11 -0.302 2.667 1.526 +3.09 -0.08", "Si12 1.133 -2.970 0.004 +3.09 -0.21", "N13 -1.122 2.992 0.001 -2.31 +0.27", "Si14 -2.334 -1.652 -1.474 +3.09 -0.08", "Si15 -2.334 -1.652 1.476 +3.09 -0.08", "N16 1.280 -1.137 2.908 -2.31 +0.16", "N17 2.692 -3.697 0.009 -2.32 -0.19"]}, "primitive_cell_Å": ["0.0000 0.0000 -2.9061", "3.8027 -6.5865 0.0000", "-7.6055 0.0000 0.0000"], "supercell_matrix": [[0, 2, 1], [0, 1, -1], [-4, -1, 0]], "nearest_image_Å": 13.2}, "run_times": ["r²SCAN relaxation in VASP, with core levels and a triplet's single point (168 atoms): 580 s on 16 vCPUs (AMD EPYC).", "r²SCAN relaxation of the perfect cell in VASP, with core levels and Bader charges (168 atoms): 447 s on 16 vCPUs (AMD EPYC).", "r²SCAN single point in VASP, and its Bader charges in critic2, 2 runs (168 atoms): 260 to 265 s each on 16 vCPUs (AMD EPYC).", "r²SCAN single points without a core hole and with each, in VASP, from a semilocal warm-up, 2 runs (168 atoms): 740 to 924 s each on 16 vCPUs (AMD EPYC).", "HSE06 single point without a core hole, in VASP, from a semilocal warm-up, 2 runs (168 atoms): 684 to 1,294 s each on 16 vCPUs (AMD EPYC, Intel Xeon).", "HSE06 single point with a core hole, in VASP, from a semilocal warm-up, 5 runs (168 atoms): 758 to 1,153 s each on 16 vCPUs (AMD EPYC, Intel Xeon).", "PBEsol single points without a core hole and with each, in VASP, from a semilocal warm-up, 2 runs (168 atoms): 309 to 737 s each on 16 vCPUs (AMD EPYC, Intel Xeon).", "PBEsol single point without a core hole, in VASP, from a semilocal warm-up (168 atoms): 168 s on 16 vCPUs (AMD EPYC)."]}